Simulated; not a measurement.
{"material": "amorphous SiO₂/largely crystalline HfO₂ with an oxide layer of 75% La and 25% Nb", "family": "dipole layers between amorphous silica and largely crystalline hafnia", "design": {"dopant": "Nb", "codopant": "La", "share": 75}, "added_cations_1e14_per_cm2": {"La": 5.44, "Nb": 1.81}, "method": "Learned potentials made this structure. NEP89 quenched the two films, and PET-MAD relaxed them, and then, with every mass set to 25 u, melted the middle of the stack at 5000 K, held it at 3200 K for 4.5 ps, cooled it to 1400 K in 9 ps and then to 100 K, and relaxed it. r²SCAN at 500 eV (PAW, Γ point, dipole correction) then relaxed it for up to 12 steps, towards 0.12 eV/Å. Atoms tagged 0 stayed where the potentials put them, and those tagged 2 moved as one body. The undoped stacks' and crystalline oxides' values were calculated beforehand in the DFT code, with the same PAW files. A threshold shift is the vacuum step of a blank, which is the same stack with a layer of HfO₂, less this stack's.", "check_against_measurements": "This method missed its check: for six elements, differences between mean shifts were 0.32 V off, where 0.25 was allowed and predicting no change gives 0.44. That supports a large change's direction, and not its size. The other quantities are unchecked. No measured shift was compared for Nb.", "limits": "There is no silicon channel, gate metal or fixed charge, and the layer was put at the interface by hand. The potentials have no explicit long-range electrostatics. PET-MAD's energies favour large dipoles more than r²SCAN's do, so it probably exaggerates differences between layers. The slab's free faces can set its gap. The melt's height is fixed by an assumed volume for each oxide, which the added thickness mostly repeats.", "note": "This is one small glass. Its step scatters from glass to glass by 0.6 to 1.2 V, depending on the layer, so only the mean of many is a prediction. A state's shares are as the DFT code divides it among the atoms, and another division would give other shares.", "zero_of_the_shifts": "The blank only adds HfO₂ to HfO₂, which should shift nothing, yet its vacuum step lies 0.26 ± 0.05 V from that of the stack with no layer, for an unknown cause. So the zero of these shifts is unsure by about that much, and those from the blank were mostly more negative than the measured ones.", "threshold_shift_of_all_cells_V": {"mean": -0.548, "standard_error": 0.065, "cells": 128, "mean_from_the_stack_with_no_layer": -0.283}, "r2SCAN": {"vacuum_step_hafnia_less_silica_eV": -1.249, "slab_gap_eV": 3.597, "highest_filled_state_shares": {"Si": 0.0, "O": 0.94, "Hf": 0.04, "Nb": 0.0, "La": 0.01}, "lowest_empty_state_shares": {"Si": 0.01, "O": 0.33, "Hf": 0.02, "Nb": 0.61, "La": 0.04}, "threshold_shift_V": -0.124, "largest_force_left_eV_per_angstrom": 0.111, "dopants": {"La": {"effective_coordination_number": 5.96, "oxygen_bond_angstrom": 2.458, "share_of_its_oxygens_on_Si": 0.33, "share_of_its_oxygens_on_Hf": 0.67}, "Nb": {"effective_coordination_number": 3.99, "oxygen_bond_angstrom": 1.883, "share_of_its_oxygens_on_Si": 0.38, "share_of_its_oxygens_on_Hf": 0.25}}, "Si_O_Si_bridges": 43, "oxygens_on_one_Si": 10, "O_O_bonds": 0}, "structure_from_the_learned_potentials": {"cell_angstrom": [10.5, 10.5, 29.0], "elements": "Si Si Si O Si O Si O O O O Si Si Si Si O O Si O Si Si O O Si O Si O O Si O O Si O Si O Si Si O Si Si Si O O O O O O O O Si O O O O Si O O O O O O O O O O O O O O O O O O Hf Hf O O O O O O O O O Hf O O O O O O O O Hf O O O Hf O Hf O O Hf O Hf Hf Hf O O O Hf O O Hf Hf O O Hf O O Hf Hf O O O Hf Hf O O Hf Hf O Hf O O O O Hf Hf O O Hf O O Nb La La O O O O La O O La Nb O O O O La La O O O O", "tags": "1011110001110111010111011010011010000100011100000101010010010000010101112111121121112221222121112212112211222222221122221121211112112121121212211111111111111111111111", "positions_angstrom": [[3.522, 7.812, 10.484], [4.583, 10.281, 5.954], [6.141, 9.591, 10.566], [4.843, 8.732, 10.08], [6.377, 5.613, 14.521], [8.534, 3.95, 9.822], [7.96, 3.932, 8.34], [3.571, 0.845, 5.196], [2.392, 4.998, 7.458], [4.456, 0.785, 14.01], [6.679, 6.86, 9.422], [6.812, 3.651, 12.355], [2.43, 1.911, 5.713], [2.151, 10.309, 10.67], [5.253, 2.177, 10.35], [2.894, 0.823, 9.655], [4.439, 0.126, 7.557], [3.525, 1.288, 12.8], [9.932, 1.533, 7.212], [9.365, 3.978, 11.186], [9.712, 0.969, 11.065], [3.495, 7.441, 12.044], [4.771, 2.489, 8.734], [0.055, 6.585, 10.601], [6.206, 3.389, 10.852], [3.667, 1.329, 8.358], [3.312, 6.552, 9.452], [2.744, 3.464, 5.285], [8.448, 7.494, 6.511], [7.825, 5.23, 15.167], [2.272, 8.818, 10.118], [3.612, 7.319, 6.241], [5.388, 5.2, 15.783], [7.721, 10.218, 5.772], [0.664, 5.128, 5.592], [2.115, 6.365, 8.289], [6.062, 6.389, 7.979], [8.243, 4.425, 12.266], [2.249, 4.91, 5.833], [8.604, 1.15, 8.066], [9.87, 1.815, 5.608], [4.176, 2.169, 11.596], [9.008, 7.09, 10.322], [7.54, 9.152, 9.762], [9.361, 3.34, 5.271], [0.924, 1.578, 5.144], [7.606, 2.42, 7.881], [9.434, 7.773, 7.788], [8.337, 8.736, 5.47], [8.106, 7.745, 9.137], [4.711, 6.505, 7.119], [2.97, 10.423, 12.083], [7.852, 10.403, 7.385], [3.446, 6.881, 15.017], [9.651, 4.77, 6.014], [9.295, 4.494, 7.587], [0.773, 6.459, 9.159], [6.132, 10.405, 5.427], [3.072, 6.178, 5.185], [7.125, 2.179, 12.965], [4.128, 8.732, 5.655], [7.008, 7.414, 7.204], [8.808, 6.131, 5.68], [6.715, 4.896, 7.969], [2.352, 7.602, 7.25], [9.966, 1.842, 14.635], [8.712, 0.802, 5.029], [0.417, 7.542, 11.823], [2.51, 1.845, 7.34], [8.983, 0.95, 9.613], [6.372, 9.303, 12.138], [0.046, 5.059, 11.178], [8.726, 1.656, 23.898], [3.514, 6.735, 19.765], [3.449, 5.555, 16.477], [1.332, 9.408, 14.369], [1.892, 10.003, 18.986], [8.696, 3.407, 21.943], [7.191, 1.77, 15.658], [10.056, 5.271, 20.303], [1.041, 8.642, 23.971], [9.488, 4.869, 17.089], [4.36, 6.976, 17.885], [2.762, 4.861, 18.623], [4.85, 5.144, 22.428], [8.729, 8.648, 23.907], [8.693, 10.396, 21.951], [2.256, 2.11, 13.43], [5.97, 3.398, 22.131], [3.48, 1.649, 23.91], [8.699, 6.906, 21.942], [4.876, 1.628, 20.364], [0.726, 6.901, 22.142], [0.809, 1.409, 18.543], [9.674, 6.955, 18.335], [9.724, 8.643, 20.291], [3.481, 8.64, 23.898], [7.44, 6.898, 23.524], [2.674, 1.86, 19.171], [10.106, 5.152, 22.429], [0.271, 3.345, 18.628], [0.052, 8.467, 16.625], [7.434, 3.402, 23.524], [3.447, 6.878, 21.95], [8.367, 6.85, 19.856], [3.731, 0.016, 19.769], [10.106, 8.647, 22.44], [3.44, 10.401, 21.953], [3.441, 3.389, 21.944], [3.479, 5.135, 23.904], [10.106, 1.65, 22.436], [1.039, 1.65, 23.966], [1.036, 5.15, 23.962], [7.437, 10.4, 23.532], [0.378, 8.664, 18.641], [1.164, 1.32, 16.477], [0.718, 3.4, 22.145], [2.191, 10.396, 23.541], [6.29, 8.645, 23.955], [0.719, 10.397, 22.158], [9.054, 3.478, 19.846], [4.031, 3.36, 19.507], [6.285, 5.149, 23.953], [1.629, 7.124, 19.252], [8.726, 5.156, 23.894], [0.665, 5.356, 18.306], [0.123, 10.158, 15.59], [5.435, 9.37, 15.941], [2.849, 3.59, 15.855], [2.189, 6.892, 23.534], [9.082, 6.653, 16.215], [1.433, 5.972, 16.567], [4.849, 1.649, 22.433], [7.638, 5.048, 19.387], [6.287, 1.655, 23.957], [9.978, 1.61, 20.312], [4.317, 8.574, 20.254], [4.857, 8.644, 22.431], [5.818, 8.355, 17.608], [5.965, 10.399, 22.147], [6.443, 7.1, 13.895], [2.19, 3.396, 23.532], [5.972, 6.894, 22.133], [4.678, 5.158, 20.327], [1.396, 2.908, 14.903], [7.162, 4.015, 17.163], [4.964, 1.144, 16.282], [7.844, 2.328, 18.791], [7.342, 7.325, 16.86], [9.877, 10.479, 18.121], [5.114, 10.284, 18.327], [1.393, 6.998, 13.906], [5.922, 0.69, 10.274], [9.617, 7.227, 14.382], [4.644, 8.633, 13.761], [8.276, 1.26, 14.195], [0.745, 4.411, 14.273], [5.031, 3.125, 17.86], [8.686, 9.983, 14.748], [5.916, 4.538, 13.344], [8.028, 0.123, 19.66], [8.502, 8.299, 12.739], [9.964, 2.518, 11.501], [8.927, 0.254, 12.285], [0.629, 0.236, 10.859], [7.109, 8.352, 19.305]]}, "structure_after_r2SCAN": {"cell_angstrom": [10.5, 10.5, 29.0], "elements": "Si Si Si O Si O Si O O O O Si Si Si Si O O Si O Si Si O O Si O Si O O Si O O Si O Si O Si Si O Si Si Si O O O O O O O O Si O O O O Si O O O O O O O O O O O O O O O O O O Hf Hf O O O O O O O O O Hf O O O O O O O O Hf O O O Hf O Hf O O Hf O Hf Hf Hf O O O Hf O O Hf Hf O O Hf O O Hf Hf O O O Hf Hf O O Hf Hf O Hf O O O O Hf Hf O O Hf O O Nb La La O O O O La O O La Nb O O O O La La O O O O", "tags": "1011110001110111010111011010011010000100011100000101010010010000010101112111121121112221222121112212112211222222221122221121211112112121121212211111111111111111111111", "positions_angstrom": [[3.564, 7.793, 10.432], [4.583, 10.281, 5.954], [6.196, 9.566, 10.519], [4.892, 8.701, 10.046], [6.58, 5.543, 14.413], [8.597, 3.931, 9.798], [7.96, 3.932, 8.34], [3.571, 0.845, 5.196], [2.392, 4.998, 7.458], [4.518, 0.704, 13.924], [6.678, 6.845, 9.42], [6.926, 3.57, 12.298], [2.43, 1.911, 5.713], [2.181, 10.26, 10.613], [5.317, 2.143, 10.308], [2.889, 0.827, 9.64], [4.439, 0.126, 7.557], [3.588, 1.215, 12.722], [9.932, 1.533, 7.212], [9.464, 3.943, 11.136], [9.779, 0.944, 11.015], [3.514, 7.396, 11.982], [4.771, 2.489, 8.734], [0.066, 6.56, 10.548], [6.302, 3.329, 10.8], [3.667, 1.329, 8.358], [3.323, 6.517, 9.433], [2.744, 3.464, 5.285], [8.448, 7.494, 6.511], [8.038, 5.132, 15.025], [2.326, 8.787, 10.024], [3.612, 7.319, 6.241], [5.624, 5.157, 15.698], [7.721, 10.218, 5.772], [0.664, 5.128, 5.592], [2.115, 6.365, 8.289], [6.062, 6.389, 7.979], [8.356, 4.35, 12.236], [2.249, 4.91, 5.833], [8.604, 1.15, 8.066], [9.87, 1.815, 5.608], [4.266, 2.124, 11.564], [9.004, 7.001, 10.292], [7.593, 9.124, 9.726], [9.361, 3.34, 5.271], [0.924, 1.578, 5.144], [7.606, 2.42, 7.881], [9.434, 7.773, 7.788], [8.337, 8.736, 5.47], [8.122, 7.706, 9.121], [4.711, 6.505, 7.119], [3.036, 10.356, 11.999], [7.852, 10.403, 7.385], [3.637, 6.778, 14.847], [9.651, 4.77, 6.014], [9.295, 4.494, 7.587], [0.753, 6.448, 9.101], [6.132, 10.405, 5.427], [3.072, 6.178, 5.185], [7.245, 2.106, 12.906], [4.128, 8.732, 5.655], [7.008, 7.414, 7.204], [8.808, 6.131, 5.68], [6.715, 4.896, 7.969], [2.352, 7.602, 7.25], [10.098, 1.818, 14.602], [8.712, 0.802, 5.029], [0.456, 7.563, 11.714], [2.51, 1.845, 7.34], [8.987, 0.931, 9.603], [6.45, 9.286, 12.083], [0.132, 5.043, 11.144], [9.054, 1.53, 23.692], [3.802, 6.611, 19.573], [3.673, 5.473, 16.304], [1.535, 9.324, 14.272], [2.2, 9.869, 18.761], [9.024, 3.281, 21.738], [7.317, 1.674, 15.571], [10.372, 5.144, 20.108], [1.37, 8.516, 23.766], [9.733, 4.703, 16.968], [4.611, 6.894, 17.7], [3.046, 4.754, 18.444], [5.178, 5.019, 22.222], [9.058, 8.523, 23.702], [9.021, 10.27, 21.746], [2.31, 2.04, 13.31], [6.298, 3.272, 21.926], [3.808, 1.523, 23.704], [9.027, 6.781, 21.737], [5.176, 1.51, 20.173], [1.054, 6.775, 21.937], [1.116, 1.27, 18.36], [9.953, 6.82, 18.155], [10.034, 8.52, 20.09], [3.81, 8.514, 23.692], [7.768, 6.772, 23.318], [2.991, 1.715, 18.961], [10.434, 5.027, 22.224], [0.616, 3.209, 18.458], [0.268, 8.333, 16.446], [7.763, 3.276, 23.318], [3.775, 6.752, 21.744], [8.661, 6.733, 19.671], [4.031, -0.11, 19.59], [10.434, 8.522, 22.235], [3.769, 10.276, 21.748], [3.77, 3.263, 21.738], [3.808, 5.01, 23.698], [10.435, 1.524, 22.23], [1.367, 1.525, 23.761], [1.365, 5.024, 23.756], [7.766, 10.274, 23.326], [0.677, 8.521, 18.434], [1.437, 1.223, 16.312], [1.046, 3.274, 21.94], [2.519, 10.27, 23.336], [6.619, 8.52, 23.75], [1.048, 10.272, 21.952], [9.374, 3.354, 19.636], [4.306, 3.24, 19.334], [6.613, 5.023, 23.748], [1.917, 7.002, 19.076], [9.055, 5.031, 23.689], [0.945, 5.226, 18.14], [0.316, 10.071, 15.479], [5.603, 9.261, 15.804], [3.064, 3.514, 15.675], [2.518, 6.766, 23.329], [9.336, 6.513, 16.066], [1.649, 5.884, 16.403], [5.178, 1.524, 22.228], [7.942, 4.926, 19.232], [6.616, 1.529, 23.751], [10.296, 1.481, 20.115], [4.628, 8.444, 20.055], [5.186, 8.518, 22.226], [6.081, 8.254, 17.445], [6.293, 10.273, 21.942], [6.623, 7.028, 13.782], [2.518, 3.27, 23.327], [6.3, 6.768, 21.928], [4.981, 5.037, 20.124], [1.539, 2.87, 14.802], [7.418, 3.866, 16.999], [5.059, 1.056, 16.168], [8.164, 2.197, 18.607], [7.614, 7.252, 16.687], [10.179, 10.35, 17.898], [5.442, 10.181, 18.186], [1.558, 6.887, 13.731], [5.971, 0.652, 10.193], [9.789, 7.131, 14.237], [4.768, 8.578, 13.664], [8.436, 1.192, 14.123], [0.892, 4.37, 14.158], [5.288, 3.002, 17.688], [8.869, 9.916, 14.678], [6.028, 4.479, 13.266], [8.327, -0.01, 19.458], [8.611, 8.257, 12.686], [10.095, 2.488, 11.416], [9.016, 0.236, 12.247], [0.653, 0.149, 10.791], [7.406, 8.234, 19.134]]}, "run_times": ["melt and quench of 2 cells with the learned potential PET-MAD, 64 runs (166 atoms): 2,450 to 6,468 s each on 4 vCPUs (AMD EPYC, Intel Xeon).", "r²SCAN relaxation, 128 runs (166 atoms): 124 to 1,191 s each on 16 vCPUs (AMD EPYC, Intel Xeon).", "HSE06 single point, 4 runs (166 atoms): 526 to 824 s each on 16 vCPUs (AMD EPYC, Intel Xeon)."]}